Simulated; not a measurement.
{"formula": "Fe6CoIr", "space_group": "P4/mmm", "property": "Bader charges", "method": {"name": "r²SCAN, with Bader's analysis of the density", "program": "our DFT code", "known_error": "In our tests on over 100 crystals, our DFT code's and VASP's mean charges of an element differed by 0.01 e in the median, and by about 0.3 e at most, in perchlorates, where our DFT code's match a calculation with all the electrons."}, "notes": ["Sites are numbered by element in the order of the structure's list, and are given only where an element's atoms differ by 0.05 e or more.", "A Bader charge is not an oxidation state: in a salt it's usually smaller, and in an alloy it also counts how the atoms share the space.", "Our own script averages the atoms' charges, and gives any maximum of the density on a bond between two like atoms of a non-metal or metalloid to those atoms.", "Electrons between the atoms, as in an electride, count as an atom's unless the density has a maximum there.", "The values leave out spin–orbit coupling.", "The remaining notes are on the crystal's structure and ground state.", "r²SCAN puts the magnetic metals Cr, Fe and Co too low in energy beside many of their compounds, so one that has been made can seem unstable, most of all where that element is among its competing phases.", "The magnetic orders were compared without spin–orbit coupling, which is strong on Ir, and can change which is lowest.", "r²SCAN can give a metal moments that are too large, or that the real one lacks, and can choose the wrong order."], "structure": {"cell": {"a": 4.09, "c": 5.782}, "sites": [["Fe", "1a", 0, 0, 0], ["Fe", "1d", 0.5, 0.5, 0.5], ["Fe", "4i", 0, 0.5, 0.259], ["Co", "1b", 0, 0, 0.5], ["Ir", "1c", 0.5, 0.5, 0]], "relaxed_in": "r²SCAN", "starting_structure": "a calculated one from the Open Quantum Materials Database"}, "values": {"mean_charges_e": {"Fe": 0.25, "Co": -0.24, "Ir": -1.25}, "charges_of_unlike_sites_e": {"Fe1": 0.23, "Fe2": 0.04, "Fe3": 0.3}, "mean_basin_volumes_Å3": {"Fe": 11.0, "Co": 12.2, "Ir": 18.6}}, "ground_state": {"method": "r²SCAN", "program": "our DFT code", "energy_above_hull_meV_per_atom": 10, "magnetic_order": "ferromagnetic"}, "run_times": {"this_property": ["Our DFT code, r²SCAN single point with Bader charges (8 atoms, 864 k-points, spin-polarised): 76 s on 4 vCPUs (AMD EPYC)."]}}